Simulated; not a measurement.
{"formula": "Pd2Au5Zn5", "space_group": "C2/m", "property": "electric field gradients and quadrupole couplings", "method": {"name": "r²SCAN", "program": "our DFT code", "known_error": "These runs use's own PAW data, which differ from the ground state's."}, "notes": ["The gradients are for atoms at rest. Vzz is the tensor's principal value of largest size. A coupling is the size of eQVzz/h, for the isotope's tabulated quadrupole moment Q (Stone, IAEA, INDC(NDS)-0833, 2021). A site's number counts its element's sites in the structure's order.", "Spin–orbit coupling is left out, which can move the gradients at and beside Au. In our tests it moved some heavy elements' by next to nothing, and Bi's in Bi₂Se₃ by over half."], "caution": "Some of these results are doubtful; see the notes after them.", "values": {"sites": {"Pd": {"Vzz_1e21_V_per_m2": -1.86, "asymmetry": 0.55, "isotope": "105Pd", "quadrupole_coupling_size_MHz": 29.7, "highest_NQR_line_MHz": 8.45}, "Au1": {"Vzz_1e21_V_per_m2": -15.1, "asymmetry": 0.96, "Vzz_axis": "towards a neighbouring Au", "isotope": "197Au", "quadrupole_coupling_size_MHz": 200, "highest_NQR_line_MHz": 114}, "Au2": {"Vzz_1e21_V_per_m2": -10.4, "asymmetry": 0.23, "Vzz_axis": "along its bonds to Au and Pd", "isotope": "197Au", "quadrupole_coupling_size_MHz": 137, "highest_NQR_line_MHz": 69.2}, "Au3": {"Vzz_1e21_V_per_m2": -8.25, "asymmetry": 0.23, "Vzz_axis": "towards a neighbouring Au", "isotope": "197Au", "quadrupole_coupling_size_MHz": 109, "highest_NQR_line_MHz": 55.0}, "Zn1": {"Vzz_1e21_V_per_m2": 2.69, "asymmetry": 0.55, "isotope": "67Zn", "quadrupole_coupling_size_MHz": 7.92, "highest_NQR_line_MHz": 2.26}, "Zn2": {"Vzz_1e21_V_per_m2": 6.54, "asymmetry": 0.06, "isotope": "67Zn", "quadrupole_coupling_size_MHz": 19.3, "highest_NQR_line_MHz": 5.78}, "Zn3": {"Vzz_1e21_V_per_m2": 2.24, "asymmetry": 0.37, "isotope": "67Zn", "quadrupole_coupling_size_MHz": 6.61, "highest_NQR_line_MHz": 1.94}}}, "structure": {"cell": {"a": 7.352, "b": 4.466, "c": 11.86, "beta": 100.08}, "sites": [["Pd", "4i", 0.4666, 0, 0.285], ["Au", "2a", 0, 0, 0], ["Au", "4i", 0.1725, 0, 0.5803], ["Au", "4i", 0.2399, 0, 0.8353], ["Zn", "2d", 0, 0.5, 0.5], ["Zn", "4i", 0.1337, 0, 0.312], ["Zn", "4i", 0.3655, 0, 0.069]], "relaxed_in": "r²SCAN", "starting_structure": "a calculated one from the Alexandria database"}, "ground_state": {"method": "r²SCAN", "program": "our DFT code", "energy_above_hull_meV_per_atom": 73, "magnetic_order": "none"}, "notes_on_the_results": {"notes": ["By Löwdin's projections in our DFT code, Au1's d orbitals hold 9.79 electrons, and dxy + dx²−y² − (dxz + dyz)/2 − dz² is +0.04, with z along the axis of Vzz; Au2's d orbitals hold 9.78 electrons, and dxy + dx²−y² − (dxz + dyz)/2 − dz² is +0.02, with z along the axis of Vzz; Au3's d orbitals hold 9.78 electrons, and dxy + dx²−y² − (dxz + dyz)/2 − dz² is +0.03, with z along the axis of Vzz. These counts move charge from anions to cations, so they compare only between sites with like neighbours, and to about 0.03 electron. A positive imbalance makes Vzz more positive, but uneven p orbitals, which aren't counted, often outweigh it.", "The gradient at Pd is what is left of large parts that cancel. In our repeats of gradients over 0.3 × 10²¹ V/m² that passed our other checks, our DFT code's and VASP's sizes differed by over a quarter at 3 of 36 sites of Pd.", "The gradient at Au1, Au2 and Au3 is less sure than the known error says. Those of linear gold(I) were 11 to 38% too small, and those of square-planar gold(III) up to 1.9 mm/s off, most of all where the measured one is near zero.", "At Pd, Zn1, Zn2 and Zn3, a coarser mesh of k-points may change the gradient by up to a quarter, or by 0.04 × 10²¹ V/m² where it is small.", "Where the asymmetry is near 1, Vzz's sign and axis say little."]}, "run_times": {"this_property": ["Our DFT code, r²SCAN single point with electric field gradients (12 atoms, 1,125 k-points): 49 s on 16 vCPUs (Intel Xeon).", "Our DFT code, r²SCAN single point with electric field gradients on a coarser k-mesh as a check (12 atoms, 576 k-points): 92 s on 4 vCPUs (Intel Xeon).", "Our DFT code, r²SCAN single point (12 atoms, 576 k-points): 53 s on 16 vCPUs (Intel Xeon).", "Together these used 33 vCPU-minutes."]}}